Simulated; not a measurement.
{"formula": "EuRh2", "space_group": "Fd-3m", "property": "magnetic ordering temperature, exchange couplings and magnons", "method": {"name": "r²SCAN+U (U = 5.4 eV on Eu) linear response, with a classical Monte Carlo", "program": "The DFT code and UppASD 6.0.2"}, "notes": ["The spins are turned slightly, with all the electrons free to relax, and the energy is mapped on E = −Σ J e·e over pairs of unit vectors, so a positive J favours parallel spins.", "The Curie–Weiss temperature is much rougher than an ordering temperature, and can have the wrong sign where couplings compete.", "A coupling's neighbours are the number of such pairs that an atom of its first site has, on average.", "The remaining notes are on the crystal's structure and ground state.", "r²SCAN puts Eu's filled 4f levels too high, which narrows the gap of a compound of divalent Eu or closes it, and its volume can be 5% too small. It also binds trivalent Eu too weakly, by about 0.6 eV for each Eu atom beyond its usual error, in our test against measurement.", "r²SCAN can give a metal moments that are too large, or that the real one lacks, and can choose the wrong order."], "caution": "Some of these results are doubtful; see the notes after them.", "values": {"curie_temperature_K": 242, "mean_field_temperature_K": 264, "curie_weiss_temperature_K": 264, "model_keeps_the_order": true, "magnon_bandwidth_meV": 29, "mean_spins_with_what_they_induce_μB": {"Eu": 6.41}, "chief_couplings": [{"pair": "Eu–Eu", "distance_Å": 3.29, "neighbours": 4, "J_meV": 6.64}, {"pair": "Eu–Eu", "distance_Å": 5.37, "neighbours": 12, "J_meV": 1.09}, {"pair": "Eu–Eu", "distance_Å": 6.29, "neighbours": 12, "J_meV": 1.05}, {"pair": "Eu–Eu", "distance_Å": 7.59, "neighbours": 6, "J_meV": 0.32}, {"pair": "Eu–Eu", "distance_Å": 8.27, "neighbours": 12, "J_meV": 0.14}, {"pair": "Eu–Eu", "distance_Å": 9.3, "neighbours": 24, "J_meV": 0.11}]}, "structure": {"origin_choice": 2, "cell": {"a": 7.591}, "sites": [["Eu", "8a", 0.125, 0.125, 0.125], ["Rh", "16d", 0.5, 0.5, 0.5]], "relaxed_in": "r²SCAN", "starting_structure": "a measured one from the Crystallography Open Database"}, "ground_state": {"method": "r²SCAN", "program": "dft", "energy_above_hull_meV_per_atom": 0, "magnetic_order": "ferromagnetic"}, "notes_on_the_results": {"notes": ["Europium's couplings are weak, so they can be sensitive to the PAW data, to the U, and to the orbitals on which that acts, which here are orthogonalised pseudo-atomic ones.", "In this calculation it is a metal. The moment on Rh (0.32 μB) counts as induced, and not as a spin. Induced moments are by Hirshfeld's partitioning.", "All of one atom's couplings add up to: Eu +68.2 meV. The model fades them out between 12 and 24 Å, and each sum is of the faded ones, though the chief couplings are given whole.", "In the model this order is stable against every small turn, so no spiral, canting or other order lies lower.", "The magnons are from linear spin-wave theory without anisotropy, and the stiffness D of ħω = Dq² is 171 meV Å². That is an exchange stiffness A of 8.0 pJ/m. But the long waves depend too much on distant couplings for that to be given as a value. The higher magnons would be broadened by the electrons' spin flips.", "The response is on a k-mesh of 729 points, with a smearing of 0.1 eV.", "A metal's distant couplings converge slowly. In our test on 142 metals of up to 16 atoms, by the force theorem, a k-mesh 1.5 times as fine, with the couplings faded out by 36 Å, changed the mean-field temperature by a median 1%. It changed those stiffnesses and magnon speeds that we would give as values by a median 3%, and one in ten by over 14%, and it reversed the order's stability against small turns in 9 of the metals."]}, "run_times": {"this_property": ["r²SCAN+U single point (6 atoms, 5×5×5 k-mesh, spin-polarised, light settings): 6 s on 4 vCPUs (AMD EPYC).", "r²SCAN+U single point with exchange couplings (6 atoms, 9×9×9 k-mesh, spin-polarised): 10 min on 4 vCPUs (Intel Xeon).", "UppASD, classical Heisenberg Monte Carlo temperature scan with the model's ground state and spin waves (2 spins and 1,062 couplings per cell, supercells of some thousands of spins): 10 min on 2 vCPUs (AMD EPYC).", "Together these used 62 vCPU-minutes."]}}